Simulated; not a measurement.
{"formula": "Ba2GeF8", "space_group": "C2/m", "property": "band gap", "method": {"name": "HSE06, without phonons or spin–orbit coupling, but for the values that name the coupling", "program": "dft"}, "notes": ["Coordinates of k are in the reciprocal axes of the conventional cell."], "values": {"band_gap_eV": 8.5, "gap_type": "direct", "valence_top_at": "Γ", "conduction_bottom_at": "Γ", "least_direct_gap_eV": 8.5, "band_gap_with_spin_orbit_eV": 8.5}, "structure": {"cell": {"a": 6.27, "b": 15.02, "c": 4.662, "beta": 130.12}, "sites": [["Ba", "4g", 0, 0.339, 0], ["Ge", "2a", 0, 0, 0], ["F", "4h", 0, 0.2421, 0.5], ["F", "4i", 0.2245, 0, 0.8837], ["F", "8j", 0.2138, 0.0869, 0.3311]], "relaxed_in": "r²SCAN", "starting_structure": "a calculated one from the Alexandria database"}, "ground_state": {"method": "r²SCAN", "program": "dft", "energy_above_hull_meV_per_atom": 19, "band_gap_eV": 7.1, "magnetic_order": "none"}, "notes_on_the_results": {"notes": ["The valence bands are as high at the zone-boundary point k = (0, 1, 0), to within 0.01 eV.", "Spin–orbit coupling doesn't change the gap in r²SCAN on this structure, and so is taken not to change HSE06's."], "on_the_method": {"known_error": "In our tests on 19 halides to which it gave over 6 eV, HSE06 was 2 eV narrower than the measured gap on average."}}, "run_times": {"this_property": ["HSE06 single point with band energies (11 atoms, 32 k-points, bands at 3 k-points): 10 s on 16 vCPUs (AMD EPYC).", "r²SCAN+SOC single point with band energies (11 atoms, 60 k-points, with a search for the band edges over many further k-points): 14 s on 16 vCPUs (AMD EPYC).", "Together these used 6.4 vCPU-minutes.", "Of these, the runs added for a study of the band edges with spin–orbit coupling (methods run: r²SCAN+SOC) used 3.7 vCPU-minutes.", "A calculation may also rest on runs that weren't added for it."]}}